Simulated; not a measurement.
{"formula": "Y3CoAg", "space_group": "P-1", "property": "Bader charges", "method": {"name": "r²SCAN, with Bader's analysis of the density", "program": "our DFT code", "known_error": "In our tests on over 100 crystals, our DFT code's and VASP's mean charges of an element differed by 0.01 e in the median, and by about 0.3 e at most, in perchlorates, where our DFT code's match a calculation with all the electrons."}, "notes": ["Sites are numbered by element in the order of the structure's list, and are given only where an element's atoms differ by 0.05 e or more.", "A Bader charge is not an oxidation state: in a salt it's usually smaller, and in an alloy it also counts how the atoms share the space.", "Our own script averages the atoms' charges, and gives any maximum of the density on a bond between two like atoms of a non-metal or metalloid to those atoms.", "Electrons between the atoms, as in an electride, count as an atom's unless the density has a maximum there.", "The remaining notes are on the crystal's structure and ground state.", "r²SCAN puts the magnetic metals Cr, Fe and Co too low in energy beside many of their compounds, so one that has been made can seem unstable, most of all where that element is among its competing phases.", "r²SCAN can give a metal moments that are too large, or that the real one lacks, and can choose the wrong order."], "caution": "The crystal's structure or ground state is in some doubt; see the notes after the results.", "values": {"mean_charges_e": {"Y": 1.3, "Co": -2.11, "Ag": -1.78}, "charges_of_unlike_sites_e": {"Y1": 1.34, "Y2": 1.14, "Y3": 1.41}, "mean_basin_volumes_Å3": {"Y": 20.2, "Co": 28.7, "Ag": 34.9}}, "structure": {"cell": {"a": 5.649, "b": 6.306, "c": 8, "alpha": 73.28, "beta": 82.89, "gamma": 65.66}, "sites": [["Y", "2i", 0.0316, 0.1671, 0.1334], ["Y", "2i", 0.3761, 0.4698, 0.2237], ["Y", "2i", 0.3162, 0.1993, 0.6737], ["Co", "2i", 0.459, 0.8474, 0.9856], ["Ag", "2i", 0.1754, 0.7648, 0.5029]], "relaxed_in": "r²SCAN", "starting_structure": "a calculated one from the Alexandria database"}, "ground_state": {"method": "r²SCAN", "program": "our DFT code", "energy_above_hull_meV_per_atom": 64, "magnetic_order": "antiferromagnetic"}, "notes_on_the_results": {"notes": ["The remaining notes are on the crystal's structure and ground state.", "The crystal's relaxation moved far from the starting structure."]}, "run_times": {"this_property": ["Our DFT code, r²SCAN single point with Bader charges, 2 runs (20 atoms, 216 k-points, spin-polarised): 3.1 to 9.2 min each on 16 vCPUs (AMD EPYC)."]}}